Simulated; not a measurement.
{"formula": "HgZnBr4", "space_group": "I4_1/a", "property": "relaxed structure and formation energy", "method": {"name": "r²SCAN+rVV10", "program": "dft", "known_error": "On layered crystals in our tests, it missed measured formation enthalpies by 0.08 eV per atom and volumes by 1.9% on average. Its competing phases and elements may have used any of our builds. Put on one zero, their energies agreed within 0.13 meV per atom in nine of ten, but about one magnetic run in fifty ended in another state."}, "notes": ["A learned potential took the relaxation's first steps, and DFT finished it. No distortion of lower symmetry was looked for, except any that an order of spins or orbitals brings, so the crystal may be unstable against one.", "The values with spin–orbit coupling rest on a further run, with no atom moved. All the others leave it out.", "The hull is built from a list of measured and predicted phases of these elements, in the same method. Most of those were relaxed by a learned potential and then loosely by DFT, which in a few left the potential's cell as it was.", "The formation energy is relative to solid Hg, hcp Zn and solid Br₂.", "Our list of phases has no other structure of this formula, so none was compared.", "The gap of a halide in r²SCAN+rVV10 is typically 25 to 35% too narrow, by our tests.", "With spin–orbit coupling a gap in r²SCAN+rVV10 is usually too narrow, so it needn't be nearer the real one than the gap without."], "structure": {"origin_choice": 2, "cell": {"a": 5.678, "c": 22.62}, "sites": [["Hg", "4a", 0, 0.25, 0.125], ["Zn", "4b", 0, 0.25, 0.625], ["Br", "16f", 0.2278, 0.0135, 0.6929]], "relaxed_in": "r²SCAN+rVV10", "before_relaxation": {"source": "a calculated one from the Alexandria database", "space_group": "I4_1/a", "origin_choice": 2, "cell": {"a": 5.792, "c": 25.396}, "sites": [["Hg", "4a", 0, 0.25, 0.125], ["Zn", "4b", 0, 0.25, 0.625], ["Br", "16f", 0.231, 0.0178, 0.6861]]}}, "values": {"formation_energy_eV_per_atom": -0.756, "energy_above_hull_meV_per_atom": 21, "cohesive_energy_eV_per_atom": 2.15, "band_gap_eV": 2.26, "gap_is_direct": true, "least_direct_gap_eV": 2.26, "density_g_per_cm3": 5.33, "volume_Å3_per_atom": 30.39, "magnetic_order": "none", "formation_energy_with_spin_orbit_eV_per_atom": -0.754, "band_gap_with_spin_orbit_eV": 2.12, "least_direct_gap_with_spin_orbit_eV": 2.12, "dimensions_of_bonding": 2, "is_polar": false, "nearest_neighbours_Å": {"Zn–Br": 2.42, "Hg–Br": 2.64}, "neighbours": {"Hg": "4 Br at 2.64 Å [HgBr₄ tetrahedron]", "Zn": "4 Br at 2.42 Å [ZnBr₄ tetrahedron, angles 101 to 114°]", "Br": "1 Zn at 2.42 Å and 1 Hg at 2.64 Å (Zn–Br–Hg 105°)"}, "lowest_mixture_of_other_formulas": [{"formula": "HgBr2", "space_group": "Cmc2_1", "share_of_atoms": 0.5, "formation_energy_eV_per_atom": -0.542, "structure_is_from": "the Materials Project"}, {"formula": "ZnBr2", "space_group": "I4_1/acd", "share_of_atoms": 0.5, "formation_energy_eV_per_atom": -1.011, "structure_is_from": "the Materials Project"}], "energy_above_that_mixture_meV_per_atom": 21}, "notes_on_the_results": {"notes": ["Through its 4 Br, Hg shares corners with 4 Zn. Through its 4 Br, Zn shares corners with 4 Hg.", "The strongest bonds, judged by their lengths, form layers, and the shortest contact between those is Br–Br at 3.74 Å.", "No moments survive from a start with parallel spins.", "The band gap is direct, at Γ."]}, "run_times": {"relaxation_and_ground_state": ["The learned potential PET-MAD, first guess at the structure, which DFT may not use (12 atoms): 17 s on 4 vCPUs (AMD EPYC).", "r²SCAN+rVV10 single point, 2 runs (12 atoms, 25 k-points): 13 s and 14 s (spin-polarised) on 4 vCPUs (Intel Xeon).", "r²SCAN+rVV10 relaxation (12 atoms, 25 k-points, 7 steps): 19 s on 4 vCPUs (Intel Xeon).", "r²SCAN+rVV10 relaxation (12 atoms, 100 k-points, 2 steps): 8 s on 16 vCPUs (Intel Xeon).", "r²SCAN+rVV10 single point with band energies (12 atoms, 25 k-points, bands at 43 k-points): 12 s on 16 vCPUs (Intel Xeon).", "r²SCAN+rVV10 single point with band energies (12 atoms, 25 k-points, bands at 3 k-points): 15 s on 4 vCPUs (Intel Xeon).", "r²SCAN+rVV10+SOC single point with band energies, 2 runs (12 atoms, 25 k-points): 10 s (bands at 8 k-points) and 13 s (with a search for the band edges over many further k-points) on 16 vCPUs (Intel Xeon).", "Together these used 17 vCPU-minutes."]}}